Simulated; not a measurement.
{"formula": "SrZrRuO6", "space_group": "P-31c", "property": "magnetic ordering temperature, exchange couplings and magnons", "method": {"name": "r²SCAN linear response, with a classical Monte Carlo", "program": "The DFT code and UppASD 6.0.2"}, "notes": ["These values belong to the calculated collinear order, which may well not be the real one, and another order would have others.", "The spins are turned slightly, with all the electrons free to relax, and the energy is mapped on E = −Σ J e·e over pairs of unit vectors, so a positive J favours parallel spins.", "The Curie–Weiss temperature is much rougher than an ordering temperature, and can have the wrong sign where couplings compete.", "A coupling's neighbours are the number of such pairs that an atom of its first site has, on average.", "The remaining notes are on the crystal's structure and ground state.", "Without a U, r²SCAN can turn an insulating oxide or halide with moments into a metal.", "r²SCAN can give a metal moments that are too large, or that the real one lacks, and can choose the wrong order."], "caution": "Some of these results are doubtful; see the notes after them.", "values": {"curie_temperature_K": 198, "mean_field_temperature_K": 258, "curie_weiss_temperature_K": 258, "model_keeps_the_order": true, "magnon_bandwidth_meV": 91, "spin_wave_stiffness_meV_Å2": 313, "exchange_stiffness_pJ_per_m": 1.9, "mean_spins_with_what_they_induce_μB": {"Ru": 2.0}, "chief_couplings": [{"pair": "Ru–Ru", "distance_Å": 5.34, "neighbours": 6, "J_meV": 7.82}, {"pair": "Ru–Ru", "distance_Å": 6.11, "neighbours": 6, "J_meV": 3.45}, {"pair": "Ru–Ru", "distance_Å": 8.11, "neighbours": 6, "J_meV": 0.62}, {"pair": "Ru–Ru", "distance_Å": 9.25, "neighbours": 6, "J_meV": -0.25}]}, "structure": {"cell": {"a": 5.341, "c": 10.542}, "sites": [["Sr", "2b", 0, 0, 0], ["Zr", "2c", "1/3", "2/3", 0.25], ["Ru", "2d", "2/3", "1/3", 0.25], ["O", "12i", 0.024, 0.386, 0.6471]], "relaxed_in": "r²SCAN", "starting_structure": "a calculated one from the Alexandria database"}, "ground_state": {"method": "r²SCAN", "program": "dft", "energy_above_hull_meV_per_atom": 115, "magnetic_order": "ferromagnetic"}, "notes_on_the_results": {"notes": ["An oxide or a halide without a gap is often a false metal, whose couplings can be far from the real crystal's.", "In this calculation it is a metal.", "All of one atom's couplings add up to: Ru +66.8 meV. The model fades them out between 12 and 24 Å, and each sum is of the faded ones, though the chief couplings are given whole.", "In the model this order is stable against every small turn, so no spiral, canting or other order lies lower.", "The magnons are from linear spin-wave theory without anisotropy. The higher magnons would be broadened by the electrons' spin flips.", "The response is on a k-mesh of 405 points, with a smearing of 0.1 eV.", "A metal's distant couplings converge slowly. In our test on 142 metals of up to 16 atoms, by the force theorem, a k-mesh 1.5 times as fine, with the couplings faded out by 36 Å, changed the mean-field temperature by a median 1%. It changed those stiffnesses and magnon speeds that we would give as values by a median 3%, and one in ten by over 14%, and it reversed the order's stability against small turns in 9 of the metals.", "The remaining notes are on the crystal's structure and ground state.", "The Ru ions lie on a symmetry axis and, by a rough count from the net moment, may have their d level partly filled. Uniform strains that split it led to no clearly lower state, but no run started from a Jahn–Teller distortion that alternates from ion to ion. So r²SCAN could have missed a gap that needs such a distortion, or an order of the orbitals or charges.", "The ground state leaves out spin–orbit coupling, which is strong on Ru, and can change or remove the moments, and with them the order and any gap."]}, "run_times": {"this_property": ["r²SCAN single point (18 atoms, 75 k-points, spin-polarised, light settings): 13 s on 4 vCPUs (AMD EPYC).", "r²SCAN single point with exchange couplings (18 atoms, 405 k-points, spin-polarised): 6.2 min on 8 vCPUs (Intel Xeon).", "UppASD, classical Heisenberg Monte Carlo temperature scan with the model's ground state and spin waves (2 spins and 454 couplings per cell, supercells of some thousands of spins): 3.2 min on 2 vCPUs (AMD EPYC).", "Together these used 56 vCPU-minutes."]}}